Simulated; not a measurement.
{"formula": "Y6Pt13Ga4", "space_group": "Im-3m", "property": "surface energy and work function", "of": {"face": "(2 1 1)", "termination": "half a plane of Ga, with Y at 0.39 Å beneath it as cut"}, "method": {"name": "r²SCAN on a slab", "program": "dft", "known_error": "In our r²SCAN tests, work functions were 0.2 eV too low on average and up to 0.7 (37 faces of 16 crystals), and five elements' mean surface energies within 21% of measurement; compounds' are untested."}, "notes": ["The surface stress is rough: in our test on one face of a metal, it went from 0.8 to 1.9 N/m with the mesh and the thickness.", "The cut leaves half of one plane on each side, and a face that ends in a whole plane can have very different values.", "The cut breaks 19.9 Y–Pt (2.86 to 3.06 Å), 7.2 Pt–Ga (2.56 Å) and 7.2 Pt–Pt (2.75 Å) bonds per nm², for the two new faces together.", "The slab is bare and stoichiometric. A learned potential (PET-OMat) chose its cut and starting positions, from which r²SCAN relaxed it. A reconstruction may have been missed, and no other thickness was tried.", "The values leave out spin–orbit coupling."], "values": {"surface_energy_J_per_m2": 1.68, "work_function_eV": 3.4, "tensile_surface_stress_averaged_over_directions_N_per_m": 0.9, "outer_atoms_move_out_from_slab_middle_A": {"Ga": -0.15}}, "structure": {"cell": {"a": 9.498}, "sites": [["Y", "12e", 0.3009, 0, 0], ["Pt", "2a", 0, 0, 0], ["Pt", "24h", 0, 0.3218, 0.3218], ["Ga", "8c", 0.25, 0.25, 0.25]], "relaxed_in": "r²SCAN", "starting_structure": "a measured one from the Crystallography Open Database", "slab": {"atoms": 69, "thickness_A": 11.6, "surface_cell": {"a": 8.23, "b": 13.43, "gamma": 90.0}}}, "ground_state": {"method": "r²SCAN", "program": "dft", "energy_above_hull_meV_per_atom": 0, "magnetic_order": "none"}, "notes_on_the_results": {"notes": ["Another cut of this face gives 1.68 J/m², as the mean of its two sides."]}, "run_times": {"this_property": ["The learned potential PET-OMat, first guess at the structure, which DFT may not use (23 atoms): 9 s on 4 vCPUs (AMD EPYC).", "The learned potential PET-OMat, screening and relaxations of candidate slabs, 4 runs: from 65 s (at most 112 atoms, 1 face) to 2.3 min (at most 112 atoms, 5 faces) on 16 vCPUs, summing to 6.0 min.", "r²SCAN relaxation in a fixed cell, 5 runs (cell with vacuum): from 54 s (46 atoms, 25 k-points, 5 steps) to 4.1 min (69 atoms, 15 k-points, 6 steps) on 16 vCPUs (AMD EPYC), summing to 11 min.", "r²SCAN single point, 8 runs: from 54 s (23 atoms, 504 k-points) to 3.5 min (69 atoms, 35 k-points, cell with vacuum) on 16 vCPUs, summing to 16 min.", "Together these used 9.0 vCPU-hours.", "These runs were for 5 cuts of its faces together."]}}